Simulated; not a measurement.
{"formula": "RbFeSi3O8", "space_group": "P-1", "property": "refractive index and optical absorption", "method": {"name": "r²SCAN+U by independent particles, moved to HSE06's gap, without excitons, local fields, phonons or spin–orbit coupling", "program": "dft", "known_error": "We have no test on magnets, and in our tests on 54 other crystals with direct gaps over 1.2 eV, it missed the refractive index measured below the gap by 3% on average."}, "notes": ["In a magnet one shift for all transitions is crude, and those within an ion's own shell, which colour many such crystals, are missing.", "The onsets share the error of HSE06's gap. In our tests on 44 magnetic insulators of 3d metals, HSE06 missed the measured gap, mostly an edge of absorption, by 0.7 eV on average, and was usually too wide.", "The remaining notes are on the crystal's structure and ground state.", "In our tests on oxides, the gap in r²SCAN with a U missed measured ones by 0.5 eV on average, and was about as often too wide as too narrow.", "r²SCAN+U can choose the wrong magnetic order, or give one to a crystal that really has none."], "values": {"refractive_index_at_long_wavelengths": 1.57, "electronic_permittivity": 2.48, "refractive_index_at_589_nm": 1.59, "refractive_index_at_589_nm_by_polarisation": {"at 10° from b": 1.58, "at 35° from a": 1.59, "at 51° from c": 1.6}, "birefringence_at_long_wavelengths": 0.018, "birefringence_at_589_nm": 0.021, "abbe_number": 45, "onset_of_direct_absorption_at_1_per_μm_eV": 5.0, "onset_above_band_gap_eV": 0.12, "onset_of_direct_absorption_at_10_per_μm_eV": 5.14, "direct_absorption_at_589_nm_per_μm": 0, "efficiency_of_an_ideal_solar_cell_0.5_μm_thick_by_direct_absorption_percent": 0.0}, "structure": {"cell": {"a": 7.414, "b": 7.754, "c": 8.174, "alpha": 111.39, "beta": 104.67, "gamma": 104.43}, "sites": [["Rb", "2i", 0.1398, 0.2941, 0.2821], ["Fe", "2i", 0.208, 0.8137, 0.201], ["Si", "2i", 0.2441, 0.1942, 0.8287], ["Si", "2i", 0.3343, 0.5932, 0.8411], ["Si", "2i", 0.3522, 0.8283, 0.6067], ["O", "2i", 0.0343, 0.1449, 0.8561], ["O", "2i", 0.2051, 0.6484, 0.967], ["O", "2i", 0.2554, 0.7171, 0.3782], ["O", "2i", 0.2501, -0.0122, 0.6873], ["O", "2i", 0.2782, 0.3516, 0.7398], ["O", "2i", 0.2806, 0.6495, 0.6665], ["O", "2i", 0.4065, 0.0683, 0.3037], ["O", "2i", 0.4239, 0.2938, 0.0374]], "relaxed_in": "r²SCAN+U (U = 2.5 eV on Fe)", "starting_structure": "a guess, made by putting other elements into another crystal's structure, and relaxing or resizing it with learned potentials"}, "ground_state": {"method": "r²SCAN+U", "program": "dft", "energy_above_hull_meV_per_atom": 0, "magnetic_order": "antiferromagnetic"}, "notes_on_the_results": {"notes": ["Every transition is moved up by 1.20 eV, which makes the least direct gap 4.89 eV, as in HSE06. That is also its band gap, to within 0.02 eV.", "The transition across r²SCAN+U's least direct gap, at Γ, is forbidden or nearly so: its Kane energy 2|p|²/m is under 0.01 eV. No transition at that point up to 3.0 eV higher has a mean Kane energy of 1 eV.", "Some polarisation reaches 1 per μm at 4.97 eV, and at 5.08 eV all of them do, a spread of 0.11 eV. The first polarisation lies at 46° from b and the last at 33° from a, 65° apart.", "Up to 12 eV, the mean ε₂, smoothed by 0.1 eV, has peaks of 1.1 at 5.6 eV and 1.1 at 6.1 eV."]}, "run_times": {"this_property": ["HSE06 single point with band energies (26 atoms, 18 k-points, bands at 6 k-points, spin-polarised): 98 s on 16 vCPUs (Intel Xeon).", "r²SCAN+U single point with independent-particle optics (26 atoms, 120 k-points, 177 bands, k·p interpolation between the k-points, spin-polarised): 4.1 min on 16 vCPUs (Intel Xeon).", "r²SCAN+U single point with independent-particle optics (26 atoms, 120 k-points, 1 k-point for the optics, 57 empty bands, spin-polarised): 5.0 min on 16 vCPUs (Intel Xeon).", "Together these used 2.9 vCPU-hours."]}}